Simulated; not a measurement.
{"formula": "Ni2ZrSnO6", "space_group": "R3", "property": "relaxed structure and formation energy", "method": {"name": "r²SCAN+U (U = 2.4 eV on Ni)", "program": "dft", "known_error": "On oxides and halides with a U in our tests, it missed measured formation enthalpies by 0.03 eV per atom and volumes by 1% on average. Its competing phases and elements may have used any of our builds. Put on one zero, their energies agreed within 0.13 meV per atom in nine of ten, but about one magnetic run in fifty ended in another state."}, "notes": ["A learned potential took the relaxation's first steps, and DFT finished it. No distortion of lower symmetry was looked for, except any that an order of spins or orbitals brings, so the crystal may be unstable against one.", "The values with spin–orbit coupling rest on a further run, with no atom moved and the spins started along c. All the others leave it out.", "The hull is built from a list of measured and predicted phases of these elements, in the same method. Most of those were relaxed by a learned potential and then loosely by DFT, which in a few left the potential's cell as it was.", "The energies of the metals with a U, and of O₂, F₂ and Cl₂, each have a shift that is fitted to measured formation enthalpies.", "A label such as Ni1 counts that element's sites, in the structure's order.", "Our list of phases has no other structure of this formula, so none was compared.", "In our tests on oxides of divalent Mn or Ni, the gap in r²SCAN with a U was mostly too narrow, by up to 1.8 eV.", "r²SCAN+U can choose the wrong magnetic order, or give one to a crystal that really has none."], "structure": {"cell": {"a": 5.228, "c": 14.203}, "sites": [["Ni", "3a", 0, 0, 0], ["Ni", "3a", 0, 0, 0.4963], ["Zr", "3a", 0, 0, 0.2043], ["Sn", "3a", 0, 0, 0.7007], ["O", "9b", 0.0014, 0.6995, 0.6005], ["O", "9b", 0.0303, 0.3604, 0.7653]], "relaxed_in": "r²SCAN+U (U = 2.4 eV on Ni)", "before_relaxation": {"source": "a calculated one from the Alexandria database", "space_group": "R3", "cell": {"a": 5.291, "c": 14.336}, "sites": [["Ni", "3a", 0, 0, 0], ["Ni", "3a", 0, 0, 0.496], ["Zr", "3a", 0, 0, 0.2056], ["Sn", "3a", 0, 0, 0.7019], ["O", "9b", 0.0015, 0.6994, 0.6013], ["O", "9b", 0.031, 0.3613, 0.7664]]}}, "values": {"formation_energy_eV_per_atom": -2.185, "energy_above_hull_meV_per_atom": 51, "band_gap_eV": 3.69, "gap_is_direct": false, "least_direct_gap_eV": 3.77, "density_g_per_cm3": 6.27, "volume_Å3_per_atom": 11.21, "magnetic_order": "ferrimagnetic", "kind_of_order_is_decided_in_this_method": true, "net_moment_μB_per_formula_unit": 0.0, "formation_energy_with_spin_orbit_eV_per_atom": -2.182, "band_gap_with_spin_orbit_eV": 3.69, "dimensions_of_bonding": 3, "is_polar": true, "nearest_neighbours_Å": {"Sn–O": 2.03, "Zr–O": 2.04, "Ni–O": 2.05}, "neighbours": {"Ni1": "6 O (3 at 2.05 and 3 at 2.12 Å) [NiO₆ octahedron, angles 81 to 101°]", "Ni2": "6 O (3 at 2.05 and 3 at 2.16 Å) [NiO₆ octahedron, angles 78 to 102°]", "Zr": "6 O (3 at 2.04 and 3 at 2.19 Å) [ZrO₆ octahedron, angles 78 to 102°]", "Sn": "6 O (3 at 2.03 and 3 at 2.12 Å) [SnO₆ octahedron, angles 80 to 101°]", "O1": "1 Zr at 2.04 Å, 2 Ni at 2.05 and 2.16 Å and 1 Sn at 2.12 Å", "O2": "1 Sn at 2.03 Å, 2 Ni at 2.05 and 2.12 Å and 1 Zr at 2.19 Å"}, "shortest_distances_of_other_pairs_Å": {"Ni–Zr": 2.9, "Ni–Sn": 2.9, "Ni–Ni": 3.8, "Zr–Sn": 3.8}, "lowest_mixture_of_other_formulas": [{"formula": "NiO", "space_group": "Fm-3m", "share_of_atoms": 0.4, "formation_energy_eV_per_atom": -1.234, "structure_is_from": "the Materials Project"}, {"formula": "SnO2", "space_group": "P4_2/mnm", "share_of_atoms": 0.3, "formation_energy_eV_per_atom": -1.968, "structure_is_from": "the Materials Project"}, {"formula": "ZrO2", "space_group": "P2_1/c", "share_of_atoms": 0.3, "formation_energy_eV_per_atom": -3.841, "structure_is_from": "the Materials Project"}], "energy_above_that_mixture_meV_per_atom": 51}, "notes_on_the_results": {"notes": ["Through its 6 O, Ni1 shares a face with 1 Zr, edges with 3 Sn, and corners with 6 Ni (Ni–O–Ni 132 to 133°) and 3 Zr. Through its 6 O, Ni2 shares a face with 1 Sn, edges with 3 Zr, and corners with 6 Ni (Ni–O–Ni 132 to 133°) and 3 Sn. Through its 6 O, Zr shares a face with 1 Ni, edges with 3 Ni, and corners with 3 Ni and 6 Sn. Through its 6 O, Sn shares a face with 1 Ni, edges with 3 Ni, and corners with 3 Ni and 6 Zr.", "The formation energy is relative to Ni's fitted energy, ω-Zr (not its usual form), grey Sn and O₂'s fitted energy.", "Its opposed Ni moments are equal, as in an antiferromagnet, and it counts as ferrimagnetic only because no symmetry relates their sites.", "Occupations of the d shells' natural orbitals, out of 1 for each spin, with U = 2.4 eV on Ni: Ni1, majority 1.00 × 2, 0.99 × 3 and minority 1.00 × 2, 0.99, 0.15 × 2; Ni2, majority 1.00 × 5 and minority 0.99 × 3, 0.15 × 2.", "The band gap runs from the top of the valence bands at a point near k = (0.38, 0.17, 0.62) in the spin of the positive moments to the bottom of the conduction bands at Γ in the other. The least direct gap within one spin lies at Γ. Here k is in the reciprocal axes of the conventional cell."]}, "run_times": {"relaxation_and_ground_state": ["The learned potential PET-OMat, first guess at the structure, which DFT may not use (10 atoms): 10 s on 4 vCPUs (AMD EPYC).", "r²SCAN+U single point, 12 runs: from 6 s (10 atoms, 4×4×4 k-mesh, light settings) to 33 s (20 atoms, 32 k-points, spin-polarised, light settings) on 4 vCPUs, summing to 3.9 min.", "r²SCAN+U relaxation, 2 runs (10 atoms, 98 k-points, spin-polarised, 5 steps): 8 to 11 s each on 16 vCPUs (AMD EPYC).", "r²SCAN+U single point with band energies, 2 runs (10 atoms, 7×7×7 k-mesh, spin-polarised): 10 s (bands at 26 k-points) and 13 s (bands at 92 k-points) on 16 vCPUs (AMD EPYC).", "r²SCAN+U single point with band energies (10 atoms, 4×4×4 k-mesh, bands at 16 k-points, spin-polarised): 20 s on 4 vCPUs (Intel Xeon).", "r²SCAN+U+SOC single point with band energies (10 atoms, 4×4×4 k-mesh, bands at 16 k-points): 10 s on 16 vCPUs (AMD EPYC).", "Together these used 31 vCPU-minutes."]}}